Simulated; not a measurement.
{"formula": "Y2CoZnC", "space_group": "P4/mmm", "property": "plasma frequency and Fermi velocity", "method": {"name": "r²SCAN", "program": "The DFT code and BoltzTraP2 26.3.1", "known_error": "In our tests on 28 metals, its plasma frequencies missed the measured ones by 13% in the median and were mostly too high, most of all in the magnets Fe and FeSn, at 1.7 and 2.6 times the measured."}, "notes": ["BoltzTraP2 interpolated the bands from 715 irreducible k-points. The sums over the Fermi surface are at 300 K, without spin–orbit coupling. The plasma frequency is Drude's, unscreened. All electrons are taken to have one mean free path λ, which isn't calculated. Correlations that make electrons heavier are left out.", "These are the figures of the magnetic order that is given, and can change much with that order.", "The remaining notes are on the crystal's structure and ground state.", "r²SCAN puts the magnetic metals Cr, Fe and Co too low in energy beside many of their compounds, so one that has been made can seem unstable, most of all where that element is among its competing phases.", "r²SCAN can give a metal moments that are too large, or that the real one lacks, and can choose the wrong order."], "structure": {"cell": {"a": 4.986, "c": 3.63}, "sites": [["Y", "2e", 0, 0.5, 0.5], ["Co", "1a", 0, 0, 0], ["Zn", "1c", 0.5, 0.5, 0], ["C", "1b", 0, 0, 0.5]], "relaxed_in": "r²SCAN", "starting_structure": "a calculated one from the Open Quantum Materials Database"}, "values": {"plasma_frequency_eV": 3.13, "rms_fermi_velocity_1e5_m_per_s": 3.57, "resistivity_times_mean_free_path_1e-16_ohm_m2": 19.1, "lowest_plasma_frequency_eV": 2.94, "highest_plasma_frequency_eV": 3.22, "resistivity_times_mean_free_path_along_best_axis_1e-16_ohm_m2": 18.6, "resistivity_times_mean_free_path_along_worst_axis_1e-16_ohm_m2": 20.2}, "ground_state": {"method": "r²SCAN", "program": "dft", "energy_above_hull_meV_per_atom": 3, "magnetic_order": "antiferromagnetic"}, "notes_on_the_results": {"notes": ["The plasma frequency is 3.22 eV in the ab plane and 2.94 along c, with a root mean square of 3.13. On their own k-mesh, these sums have 0.53 states per eV and atom at the Fermi level.", "The resistivity times λ is 18.6 × 10⁻¹⁶ Ω m² in the ab plane and 20.2 along c, with a harmonic mean of 19.1."]}, "run_times": {"this_property": ["r²SCAN single point with band energies, 7 runs (10 atoms, 490 k-points, spin-polarised): from 14 s (bands at 126 k-points) to 37 s (bands at 715 k-points) on 16 vCPUs (AMD EPYC), summing to 2.7 min.", "BoltzTraP2, band interpolation and Boltzmann transport, 4 runs (10 atoms): from 5 s (14 bands, 50 irreducible k-points) to 9 s (16 bands, 715 irreducible k-points) on 4 vCPUs (AMD EPYC), summing to 25 s.", "Together these used 44 vCPU-minutes."]}}